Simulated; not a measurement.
{"formula": "MgPtAgZn", "space_group": "F-43m", "property": "Bader charges", "method": {"name": "r²SCAN, with Bader's analysis of the density", "program": "our DFT code", "known_error": "In our tests on over 100 crystals, our DFT code's and VASP's mean charges of an element differed by 0.01 e in the median, and by about 0.3 e at most, in perchlorates, where our DFT code's match a calculation with all the electrons."}, "notes": ["A Bader charge is not an oxidation state: in a salt it's usually smaller, and in an alloy it also counts how the atoms share the space.", "Our own script averages the atoms' charges, and gives any maximum of the density on a bond between two like atoms of a non-metal or metalloid to those atoms.", "Electrons between the atoms, as in an electride, count as an atom's unless the density has a maximum there.", "The values leave out spin–orbit coupling."], "values": {"mean_charges_e": {"Mg": 1.62, "Pt": -1.58, "Ag": -0.43, "Zn": 0.39}, "mean_basin_volumes_Å3": {"Mg": 5.3, "Pt": 25.3, "Ag": 19.0, "Zn": 12.5}}, "structure": {"cell": {"a": 6.288}, "sites": [["Mg", "4a", 0, 0, 0], ["Pt", "4c", 0.25, 0.25, 0.25], ["Ag", "4d", 0.75, 0.75, 0.75], ["Zn", "4b", 0.5, 0.5, 0.5]], "relaxed_in": "r²SCAN", "starting_structure": "a calculated one from the Open Quantum Materials Database"}, "ground_state": {"method": "r²SCAN", "program": "our DFT code", "energy_above_hull_meV_per_atom": 44, "magnetic_order": "none"}, "run_times": {"this_property": ["Our DFT code, r²SCAN single point with Bader charges (4 atoms, 15×15×15 k-mesh): 14 s on 4 vCPUs (AMD EPYC)."]}}